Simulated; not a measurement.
{"formula": "Ca2MnIrO6", "space_group": "C2/m", "property": "Bader charges", "method": {"name": "r²SCAN+U (U = 1.7 eV on Mn), with Bader's analysis of the density", "program": "our DFT code", "known_error": "In our tests on over 100 crystals, our DFT code's and VASP's mean charges of an element differed by 0.01 e in the median, and by about 0.3 e at most, in perchlorates, where our DFT code's match a calculation with all the electrons."}, "notes": ["A Bader charge is not an oxidation state: in a salt it's usually smaller, and in an alloy it also counts how the atoms share the space.", "Our own script averages the atoms' charges, and gives any maximum of the density on a bond between two like atoms of a non-metal or metalloid to those atoms.", "Electrons between the atoms, as in an electride, count as an atom's unless the density has a maximum there.", "The values leave out spin–orbit coupling.", "The remaining notes are on the crystal's structure and ground state.", "The magnetic orders were compared without spin–orbit coupling, which is strong on Ir, and can change which is lowest.", "r²SCAN+U can choose the wrong magnetic order, or give one to a crystal that really has none."], "caution": "The crystal's structure or ground state is in some doubt; see the notes after the results.", "values": {"mean_charges_e": {"Ca": 1.61, "Mn": 1.93, "Ir": 1.89, "O": -1.17}, "mean_basin_volumes_Å3": {"Ca": 11.3, "Mn": 7.0, "Ir": 11.5, "O": 11.7}}, "structure": {"cell": {"a": 9.348, "b": 5.366, "c": 5.451, "beta": 125.35}, "sites": [["Ca", "4i", 0.2499, 0, 0.7374], ["Mn", "2a", 0, 0, 0], ["Ir", "2d", 0, 0.5, 0.5], ["O", "4i", 0.2436, 0, 0.1466], ["O", "8j", 0.0555, 0.2479, 0.3063]], "relaxed_in": "r²SCAN+U (U = 1.7 eV on Mn)", "starting_structure": "a calculated one from the Alexandria database"}, "ground_state": {"method": "r²SCAN+U", "program": "our DFT code", "energy_above_hull_meV_per_atom": 56, "magnetic_order": "ferrimagnetic"}, "notes_on_the_results": {"notes": ["The remaining notes are on the crystal's structure and ground state.", "The crystal's relaxation began in space group P-1 with 10 atoms in the primitive cell, and ended within 0.03 Å of the higher symmetry of space group C2/m.", "Another structure of this formula, one from the Materials Project in space group P2_1/c, lies 27 meV per atom below the crystal.", "The crystal comes out as a metal with its U, which suits insulators: a U favours moments, and an order of charges or orbitals that would open a gap can be missed."]}, "run_times": {"this_property": ["Our DFT code, r²SCAN+U single point with Bader charges (10 atoms, 9×9×9 k-mesh, spin-polarised): 84 s on 16 vCPUs (Intel Xeon)."]}}